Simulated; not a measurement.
{"formula": "Ti2ON2", "space_group": "P1", "property": "band gap", "method": {"name": "HSE06, without phonons or spin–orbit coupling, but for the values that name the coupling", "program": "dft", "known_error": "In our tests on 25 oxides of early transition metals to which it gave 2 to 4 eV, HSE06 missed the measured gap, mostly an edge of absorption, by 0.4 eV on average, and was usually too wide."}, "notes": ["Coordinates of k are in the reciprocal axes of the conventional cell."], "values": {"band_gap_eV": 2.06, "gap_type": "direct", "valence_top_at": "Γ", "conduction_bottom_at": "Γ", "least_direct_gap_eV": 2.06, "band_gap_with_spin_orbit_eV": 2.06}, "structure": {"cell": {"a": 8.148, "b": 8.153, "c": 8.175, "alpha": 109.46, "beta": 109.44, "gamma": 109.37}, "sites": [["Ti", "1a", 0, 0, 0], ["Ti", "1a", 0.0002, 0.5174, 0.5075], ["Ti", "1a", 0.0313, 0.8027, 0.2447], ["Ti", "1a", 0.1999, 0.2565, 0.4529], ["Ti", "1a", 0.236, 0.9663, 0.7018], ["Ti", "1a", 0.2427, 0.4586, 0.2041], ["Ti", "1a", 0.2826, 0.7539, 0.0333], ["Ti", "1a", 0.4426, 0.7062, 0.7333], ["Ti", "1a", 0.4898, 0.0177, 0.4941], ["Ti", "1a", 0.4885, 0.4938, 0.9814], ["Ti", "1a", 0.5309, 0.2908, 0.2468], ["Ti", "1a", 0.7024, 0.2672, 0.9567], ["Ti", "1a", 0.7418, 0.5409, 0.7852], ["Ti", "1a", 0.7529, 0.0532, 0.2951], ["Ti", "1a", 0.7929, 0.7542, 0.5335], ["Ti", "1a", 0.96, 0.2215, 0.7483], ["O", "1a", 0.2614, 0.733, 0.2711], ["O", "1a", 0.5022, 0.9614, 0.7259], ["O", "1a", 0.5305, 0.5592, 0.2718], ["O", "1a", 0.5416, 0.7801, 0.036], ["O", "1a", 0.7166, 0.7829, 0.7631], ["O", "1a", 0.7145, 0.9499, 0.479], ["O", "1a", 0.7679, 0.2658, 0.2167], ["O", "1a", 0.9531, 0.2447, 0.0102], ["N", "1a", 0.0347, 0.7734, 0.9869], ["N", "1a", 0.0367, 0.0146, 0.7668], ["N", "1a", 0.2169, 0.4676, 0.9497], ["N", "1a", 0.2203, 0.7388, 0.7692], ["N", "1a", 0.2309, 0.52, 0.4547], ["N", "1a", 0.2649, 0.2314, 0.224], ["N", "1a", 0.2702, 0.0548, 0.5042], ["N", "1a", 0.4473, 0.2327, 0.957], ["N", "1a", 0.4538, 0.4597, 0.7233], ["N", "1a", 0.487, 0.0464, 0.263], ["N", "1a", 0.726, 0.276, 0.7203], ["N", "1a", 0.7543, 0.497, 0.5312], ["N", "1a", 0.7677, 0.5426, 0.0457], ["N", "1a", 0.9384, 0.9932, 0.2169], ["N", "1a", 0.9793, 0.7305, 0.4439], ["N", "1a", 0.9977, 0.2768, 0.5412]], "relaxed_in": "r²SCAN", "starting_structure": "a calculated one from the Materials Project"}, "ground_state": {"method": "r²SCAN", "program": "dft", "energy_above_hull_meV_per_atom": 63, "band_gap_eV": 1.3, "magnetic_order": "none"}, "notes_on_the_results": {"notes": ["The valence bands are as high at a point near k = (0.12, −0.13, 0.15), to within 0.01 eV.", "Spin–orbit coupling doesn't change the gap in r²SCAN on this structure, and so is taken not to change HSE06's."]}, "run_times": {"this_property": ["HSE06 single point with band energies (40 atoms, 48 k-points, bands at 5 k-points): 1.9 min on 32 vCPUs (Intel Xeon).", "r²SCAN+SOC single point with band energies (40 atoms, 3×3×3 k-mesh, with a search for the band edges over many further k-points): 6.6 min on 16 vCPUs (Intel Xeon).", "Together these used 2.8 vCPU-hours.", "Of these, the runs added for a study of the band edges with spin–orbit coupling (methods run: r²SCAN+SOC) used 1.8 vCPU-hours.", "A calculation may also rest on runs that weren't added for it."]}}